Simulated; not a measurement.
{"formula": "Ca2MnTa2O8", "space_group": "C2/c", "property": "surface energy and band edges", "of": {"face": "(0 0 1)", "termination": "half a plane of O, with half a plane of O at 0.44 Å, half a plane of O at 0.95 Å and O at 1.32 Å beneath it as cut"}, "method": {"name": "r²SCAN+U (U = 1.7 eV on Mn) on a slab, with HSE06 for the band edges that are marked so", "program": "dft", "known_error": "Magnets with a gap are untested, and on ten faces of other crystals ionisation energies were on average 0.8 eV too low in r²SCAN and 0.4 eV off in HSE06, and up to 1.7 and 1.1 too low. No slab in those tests had a U."}, "notes": ["The slab was started in the crystal's magnetic order, and no other was tried at the face.", "The moments are sizes, for each element's outermost atoms, however deep those lie. Each is within a sphere whose radius is about 0.4 of its atom's shortest bond, so a change in that bond at the face changes the value by that alone.", "The cut isn't flat, but goes round some atoms.", "The cut breaks 10.0 Ca–O (2.22 to 2.88 Å), 6.6 Mn–O (2.13 to 2.23 Å) and 6.6 Ta–O (2.08 to 2.27 Å) bonds per nm², besides 3.3 Ca–O (3.02 Å) contacts, for the two new faces together.", "With a U, the d or f electrons at a face may have several states, and no other was sought.", "The slab is bare and stoichiometric. A learned potential (PET-OMat) chose its cut and starting positions, from which r²SCAN+U relaxed it, with its middle held. A reconstruction may have been missed.", "The values leave out spin–orbit coupling.", "The remaining notes are on the crystal's structure and ground state.", "In our tests on oxides of divalent Mn or Ni, the gap in r²SCAN with a U was mostly too narrow, by up to 1.8 eV.", "r²SCAN+U can choose the wrong magnetic order, or give one to a crystal that really has none."], "caution": "Some of these results are doubtful; see the notes after them.", "values": {"surface_energy_J_per_m2": 0.85, "ionisation_energy_eV": 5.86, "electron_affinity_eV": 2.42, "ionisation_energy_hse06_eV": 6.49, "electron_affinity_hse06_eV": 2.06, "gap_at_face_eV": 3.44, "tensile_surface_stress_averaged_over_directions_N_per_m": 2.0, "outer_atoms_move_out_from_slab_middle_A": {"O": -0.54}, "moment_within_spheres_of_topmost_atoms_μB": {"Mn": 4.11}, "their_moment_within_spheres_in_the_crystal_μB": {"Mn": 4.23}}, "structure": {"cell": {"a": 18.979, "b": 6.353, "c": 5.442, "beta": 91.67}, "sites": [["Ca", "8f", 0.2093, 0.1742, 0.2446], ["Mn", "4e", 0, 0.1422, 0.25], ["Ta", "8f", 0.1136, 0.3528, 0.7529], ["O", "8f", 0.0586, 0.1519, 0.5898], ["O", "8f", 0.0717, 0.3785, 0.0847], ["O", "8f", 0.1829, 0.438, 0.4954], ["O", "8f", 0.1856, 0.155, 0.8429]], "relaxed_in": "r²SCAN+U (U = 1.7 eV on Mn)", "starting_structure": "a calculated one from the Materials Project", "slab": {"atoms": 156, "thickness_A": 16.3, "surface_cell": {"a": 10.01, "b": 12.71, "gamma": 71.5}}}, "ground_state": {"method": "r²SCAN+U", "program": "dft", "energy_above_hull_meV_per_atom": 78, "magnetic_order": "antiferromagnetic"}, "notes_on_the_results": {"notes": ["Relaxing moves O atoms by up to 2.0 Å, so the values are of a face that has rearranged, and may no longer end as it was cut.", "The surface stress isn't converged with thickness: a thinner slab gives 1.4 N/m.", "Another cut of this face gives 0.85 J/m²."]}, "run_times": {"this_property": ["The learned potential PET-OMat, first guess at the structure, which DFT may not use (52 atoms): 11 s on 4 vCPUs (AMD EPYC).", "The learned potential PET-OMat, screening and relaxations of candidate slabs, 5 runs: from 9 s (at most 96 atoms) to 31 min (at most 200 atoms, 12 faces) on 16 vCPUs, summing to 43 min.", "r²SCAN+U relaxation in a fixed cell, 8 runs (spin-polarised, cell with vacuum): from 44 s (52 atoms, 6 k-points, 6 steps) to 6.4 min (104 atoms, 6 k-points, 8 steps) on 16 vCPUs, summing to 24 min.", "r²SCAN+U single point, 15 runs (spin-polarised): from 13 s (52 atoms, 16 k-points) to 2.8 min (156 atoms, 8 k-points, cell with vacuum) on 16 vCPUs, summing to 18 min.", "r²SCAN+U single point with band energies, 5 runs (spin-polarised): from 37 s (52 atoms, 12 k-points, bands at 1 k-point) to 8.8 min (104 atoms, 8 k-points, bands at 22 k-points, cell with vacuum) on 16 vCPUs, summing to 24 min.", "HSE06 single point with band energies (52 atoms, 12 k-points, bands at 3 k-points, spin-polarised): 2.2 min on 32 vCPUs (Intel Xeon).", "HSE06 single point, 4 runs (spin-polarised, cell with vacuum): from 2.3 min (52 atoms, 6 k-points) to 4.3 min (104 atoms, 3 k-points) on 16 vCPUs (AMD EPYC), summing to 12 min.", "Together these used 34 vCPU-hours.", "These runs were for 4 cuts of its faces together."]}}